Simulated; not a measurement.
{"formula": "La5Au2C2", "space_group": "Pbam", "property": "relaxed structure and formation energy", "method": {"name": "r²SCAN", "program": "our DFT code", "known_error": "On alloys and other crystals with few anions or none in our tests, it missed measured formation enthalpies by 0.05 eV per atom and volumes by 1.5% on average. Its competing phases and elements may have used any of our builds. Put on one zero, their energies agreed within 0.13 meV per atom in nine of ten, but about one magnetic run in fifty ended in another state."}, "notes": ["A learned potential took the relaxation's first steps, and DFT finished it. No distortion of lower symmetry was looked for, except any that an order of spins or orbitals brings, so the crystal may be unstable against one.", "The values with spin–orbit coupling rest on a further run, with no atom moved and the spins started along c. All the others leave it out. In our tests on six compounds, our DFT code and VASP differed by 0.01 eV per atom on average in the coupling's effect on the formation energy.", "The hull is built from a list of measured and predicted phases of these elements, in the same method. Most of those were relaxed by a learned potential and then loosely by DFT, which in a few left the potential's cell as it was.", "In our tests the cohesive energies of 22 transition metals missed by 0.4 eV per atom on average, and a compound carries its elements' errors in proportion.", "The states at the Fermi level are averaged over about 0.1 eV.", "A label such as La1 counts that element's sites, in the structure's order.", "The formation energy is relative to double hcp La, fcc Au and graphite.", "Our list of phases has no other structure of this formula, so none was compared.", "r²SCAN can give a metal moments that are too large, or that the real one lacks, and can choose the wrong order."], "caution": "Some of these results are doubtful; see the notes after them.", "values": {"formation_energy_eV_per_atom": -0.554, "energy_above_hull_meV_per_atom": 0, "cohesive_energy_eV_per_atom": 5.19, "band_gap_eV": 0.0, "states_at_fermi_level_per_eV_per_atom": 0.72, "unenhanced_sommerfeld_coefficient_mJ_per_K2_per_mol_of_atoms": 1.7, "density_g_per_cm3": 7.79, "volume_Å3_per_atom": 26.34, "magnetic_order": "ferromagnetic", "kind_of_order_is_decided_in_this_method": false, "net_moment_μB_per_formula_unit": 0.81, "formation_energy_with_spin_orbit_eV_per_atom": -0.567, "band_gap_with_spin_orbit_eV": 0.0, "states_at_fermi_level_with_spin_orbit_per_eV_per_atom": 0.76, "dimensions_of_bonding": 3, "is_polar": false, "nearest_neighbours_Å": {"C–C": 1.39, "La–C": 2.4, "La–Au": 3.09}, "neighbours": {"La1": "4 Au at 3.09 Å and 8 La (4 at 3.74, 2 at 4.00 and 2 at 4.04 Å)", "La2": "1 C at 2.40 Å, 4 Au (2 at 3.20 and 2 at 3.27 Å) and 10 La at 3.97 to 4.20 Å", "La3": "4 C (2 at 2.67 and 2 at 2.69 Å), 11 La (1 at 3.23 and 10 at 3.74 to 4.09 Å) and 2 Au at 3.64 and 3.73 Å", "Au": "8 La at 3.09 to 3.73 Å", "C": "1 C at 1.39 Å and 5 La (1 at 2.40, 2 at 2.67 and 2 at 2.69 Å)"}, "lowest_mixture_of_other_formulas": [{"formula": "LaC", "space_group": "P-1", "share_of_atoms": 0.444, "formation_energy_eV_per_atom": -0.287, "structure_is_from": "Alexandria"}, {"formula": "La2Au", "space_group": "Pnma", "share_of_atoms": 0.333, "formation_energy_eV_per_atom": -0.632, "structure_is_from": "the Materials Project"}, {"formula": "LaAu", "space_group": "Cmcm", "share_of_atoms": 0.222, "formation_energy_eV_per_atom": -0.9, "structure_is_from": "the Materials Project"}], "energy_above_that_mixture_meV_per_atom": -16}, "structure": {"cell": {"a": 8.831, "b": 13.303, "c": 4.035}, "sites": [["La", "2a", 0, 0, 0], ["La", "4g", 0.168, 0.2957, 0], ["La", "4h", 0.1561, 0.5634, 0.5], ["Au", "4h", 0.0444, 0.8266, 0.5], ["C", "4g", 0.0397, 0.4548, 0]], "relaxed_in": "r²SCAN", "before_relaxation": {"source": "a guess, made by putting other elements into another crystal's structure, and relaxing or resizing it with learned potentials", "space_group": "Pbam", "cell": {"a": 8.841, "b": 13.285, "c": 4.003}, "sites": [["La", "2a", 0, 0, 0], ["La", "4g", 0.1713, 0.2955, 0], ["La", "4h", 0.158, 0.5679, 0.5], ["Au", "4h", 0.0447, 0.8245, 0.5], ["C", "4g", 0.0399, 0.4558, 0]]}}, "notes_on_the_results": {"notes": ["Through its 1 C, La2 shares corners with 4 La (La–C–La 103 to 107°). Through its 4 C, La3 shares a face with 1 La, edges with 4 La, and corners with 4 La (La–C–La 103 to 107°). That count leaves out Au.", "The relaxed crystal is itself among the listed phases, one built by analogy with a form of La₅Ge₂C₂.", "The magnetic order is undecided, since the lowest states are too close to rank with confidence."]}, "run_times": {"relaxation_and_ground_state": ["The learned potential PET-MAD, first guess at the structure, which DFT may not use (18 atoms): 11 s on 4 vCPUs (AMD EPYC).", "Our DFT code, r²SCAN single point, 2 runs (18 atoms): 20 s (72 k-points, light settings) and 40 s (20 k-points, spin-polarised) on 4 vCPUs (AMD EPYC).", "Our DFT code, r²SCAN single point, 12 runs: from 13 s (18 atoms, 72 k-points, spin-polarised, light settings) to 3.3 min (36 atoms, 108 k-points, spin-polarised) on 16 vCPUs (AMD EPYC), summing to 9.7 min.", "Our DFT code, r²SCAN relaxation, 2 runs (18 atoms, 84 k-points): 36 s (8 steps) and 70 s (spin-polarised, 6 steps) on 16 vCPUs (AMD EPYC).", "Our DFT code, r²SCAN single point with band energies (18 atoms, 216 k-points, bands at 106 k-points, spin-polarised): 2.0 min on 16 vCPUs (AMD EPYC).", "Our DFT code, r²SCAN single point with density of states (18 atoms, 48 k-points, 384-point k-mesh for the density of states, spin-polarised): 55 s on 16 vCPUs (AMD EPYC).", "Our DFT code, r²SCAN+SOC single point with density of states (18 atoms, 48 k-points, 384-point k-mesh for the density of states): 3.1 min on 16 vCPUs (AMD EPYC).", "Together these used 4.8 vCPU-hours."]}}